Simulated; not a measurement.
{"material": "monolayer MoSSe (S side down) on WSi₂(110)", "family": "contacts to monolayer semiconductors", "design": {"channel": "S-down-MoSSe", "contact": "WSi2", "face": null}, "system": "monolayer MoSSe (S side down) on WSi₂(110)", "channel": "MoSSe (S side down)", "contact": "WSi₂", "contact_structure": "C11b", "contact_face": "(110)", "method": "One unstrained sheet on a slab of the contact, relaxed in r²SCAN+rVV10 by our DFT code, with 0.1 eV of Gaussian smearing, from a structure that the learned potential PET-MAD had chosen and relaxed. The free sheet's HSE06 band edges, with spin–orbit shifts from r²SCAN in VASP, are placed by the electrostatic potential at the sheet's innermost atoms. The values are the cells' weighted mean.", "check_against_measurements": {"summary": "Against published spectra of 18 monolayers on clean conductors (such as those of Bruix et al.), hole barriers were 0.20 eV off (root mean square, and 0.64 at worst), and the change from one channel to another 0.13 eV off, while three monolayer transistors' electron barriers (Xing et al. and Liu et al.) were 0.16 to 0.63 eV under the calculated ones. The change from one contact to another is much less sure: in those spectra it was 0.23 eV off, no better than predicting no change (0.20), and in devices, mostly of thicker flakes that were calculated as one sheet, it was 0.34 eV off against 0.42, a gain that rests on one laboratory's series, with only 5 of 14 large calculated changes measured at half their size or more. One more measured contact gave no result, as its relaxation didn't settle. A later comparison, with one spectrum each of MoSSe, WSSe, PtTe₂, phosphorene, arsenene and PbI₂ (such as that of Sakano et al.), was worse: their hole barriers were 0.38 eV off (0.73 for phosphorene), and a change of channel 0.41 eV, against 0.73 for predicting none. Beyond those, only the dichalcogenides of Mo and W, PtSe₂, InSe and GaSe were compared. The other properties, the metallic compounds and most of the other contacts weren't.", "properties": {"electron barrier": {"bar": "missed, with an error of 0.23 eV in a change of contact in spectra, against 0.20 for predicting no change, though it met the bar in devices and, over all the spectra, for a change of channel", "least_change_taken_as_resolved": "0.45 eV"}, "hole barrier": {"bar": "missed, with an error of 0.23 eV in a change of contact in spectra, against 0.20 for predicting no change, though it met the bar in devices and, over all the spectra, for a change of channel", "least_change_taken_as_resolved": "0.45 eV"}}, "failed": {"a barrier's change between two contacts, against spectra": "an error in a change of 0.23 eV, against a bar of 0.40 and 0.20 for predicting no change, though it beat that against devices"}}, "limits": "This is an ideal, clean and static contact to an undoped sheet, unlike a metal that is evaporated straight onto one. The free sheet's edges are moved rigidly, which leaves out the contact's screening of the gap and the mixing of their states. Barriers read from transistors can be far lower. Only pure Fe, Co and Ni have spin, and no charge density wave is looked for. The sheet can shift one thin slab's work function by up to about 0.3 eV.", "notes": ["its edges are moved with the potential at its middle, so once carriers enter a band that lies on one side, the barriers can be off by about 0.3 eV"], "caution": "Some of these results are doubtful; see the notes after them.", "definitions": "The electron barrier is the sheet's conduction edge less the Fermi level, and the hole barrier the Fermi level less its valence edge. The spacing is between the two facing planes of atoms. The work of separation parts the two without letting either relax.", "free_sheet": {"structure": "Janus 2H", "lattice_A": [3.237, 3.237], "ionisation_energy_eV": 6.376, "electron_affinity_eV": 4.429}, "values": {"electron_barrier_eV": 0.439, "hole_barrier_eV": 1.508, "work_function_of_slab_underside_eV": 4.298, "vacuum_level_change_on_adding_sheet_eV": -0.195, "rigid_work_of_separation_J_per_m2": 1.016, "spacing_between_outer_planes_A": 2.623}, "cells": [{"contact_thickness": "4 planes", "contact_strains": [-0.02, -0.0271], "area_A2": 117.94, "weight": 0.5, "values": {"electron_barrier_eV": 0.437, "hole_barrier_eV": 1.511, "work_function_of_slab_underside_eV": 4.32, "vacuum_level_change_on_adding_sheet_eV": -0.216, "rigid_work_of_separation_J_per_m2": 0.984, "spacing_between_outer_planes_A": 2.639}, "largest_force_eV_per_A": 0.017, "structure_from_learned_potential": {"cell_A": [[-3.237, 11.212, 0.0], [-8.092, -8.409, 0.0], [0.0, 0.0, 26.991]], "symbols": ["Mo", "S", "Se", "Mo", "S", "Se", "Mo", "S", "Se", "Mo", "S", "Se", "Mo", "S", "Se", "Mo", "S", "Se", "Mo", "S", "Se", "Mo", "S", "Se", "Mo", "S", "Se", "Mo", "S", "Se", "Mo", "S", "Se", "Mo", "S", "Se", "Mo", "S", "Se", "W", "W", "W", "W", "W", "W", "W", "Si", "Si", "Si", "Si", "Si", "Si", "Si", "Si", "Si", "Si", "Si", "Si", "Si", "Si", "W", "W", "W", "W", "W", "W", "W", "Si", "Si", "Si", "Si", "Si", "Si", "Si", "Si", "Si", "Si", "Si", "Si", "Si", "Si", "W", "W", "W", "W", "W", "W", "W", "Si", "Si", "Si", "Si", "Si", "Si", "Si", "Si", "Si", "Si", "Si", "Si", "Si", "Si", "W", "W", "W", "W", "W", "W", "W", "Si", "Si", "Si", "Si", "Si", "Si", "Si", "Si", "Si", "Si", "Si", "Si", "Si", "Si"], "positions_A": [[-10.879, -6.036, 18.222], [-10.833, -4.287, 16.456], [-10.861, -4.081, 19.741], [-12.513, -3.255, 18.029], [-12.64, -1.32, 16.453], [-12.444, -1.402, 19.738], [-14.127, -0.406, 18.22], [-14.147, 1.495, 16.781], [-14.092, 1.415, 19.991], [-9.224, -3.211, 18.027], [-9.161, -1.238, 16.452], [-9.329, -1.373, 19.74], [-10.901, -0.385, 18.028], [-10.915, 1.598, 16.645], [-10.879, 1.363, 19.888], [-12.502, 2.382, 18.285], [-12.487, 4.223, 16.774], [-12.498, 4.277, 19.951], [-7.628, -0.414, 18.219], [-7.619, 1.474, 16.769], [-7.658, 1.439, 19.943], [-9.279, 2.384, 18.251], [-9.261, 4.255, 16.759], [-9.259, 4.254, 19.95], [-10.872, 5.204, 18.253], [-10.733, 7.019, 16.648], [-10.954, 7.104, 19.884], [-4.404, -0.417, 18.348], [-4.418, 1.401, 16.78], [-4.385, 1.491, 19.988], [-6.016, 2.385, 18.276], [-6.129, 4.148, 16.637], [-5.948, 4.296, 19.883], [-7.63, 5.176, 18.247], [-7.671, 7.068, 16.766], [-7.622, 7.047, 19.945], [-9.261, 8.0, 18.28], [-9.203, 9.871, 16.779], [-9.302, 9.859, 19.989], [0.006, -0.031, 13.855], [-2.554, 3.635, 13.917], [-4.388, -0.4, 13.825], [-6.273, -4.406, 13.849], [-5.054, 7.2, 13.913], [-6.914, 3.226, 13.85], [-8.809, -0.825, 13.912], [-9.229, 4.278, 13.994], [-8.547, -3.338, 13.869], [-2.304, 1.081, 13.94], [-4.144, -2.929, 13.946], [-2.988, 8.678, 13.872], [-4.85, 4.689, 13.883], [-6.687, 0.678, 13.951], [-7.198, 5.754, 13.918], [-6.482, -1.878, 13.957], [-8.342, -5.902, 13.912], [-2.095, -1.477, 13.938], [-8.998, 1.722, 13.918], [-2.782, 6.133, 13.889], [-4.64, 2.124, 13.938], [-10.057, 1.001, 11.615], [-1.272, 1.802, 11.615], [-3.121, -2.202, 11.615], [-8.207, 5.005, 11.615], [-3.815, 5.406, 11.615], [-5.664, 1.402, 11.615], [-7.514, -2.603, 11.615], [-7.967, 2.476, 11.654], [-7.274, -5.133, 11.654], [-1.031, -0.728, 11.654], [-6.118, 6.48, 11.654], [-9.817, -1.529, 11.654], [-3.574, 2.876, 11.654], [-5.424, -1.128, 11.654], [-5.904, 3.931, 11.654], [-5.211, -3.677, 11.654], [-10.297, 3.531, 11.654], [-4.055, 7.936, 11.654], [-7.754, -0.073, 11.654], [-1.512, 4.332, 11.654], [-3.361, 0.327, 11.654], [-8.785, -0.801, 9.403], [0.0, 0.0, 9.403], [-5.086, 7.208, 9.403], [-6.936, 3.204, 9.403], [-2.543, 3.604, 9.403], [-4.393, -0.4, 9.403], [-6.242, -4.405, 9.403], [-6.696, 0.674, 9.333], [-9.239, 4.278, 9.333], [-2.996, 8.682, 9.333], [-4.846, 4.678, 9.333], [-8.545, -3.331, 9.333], [-2.303, 1.074, 9.333], [-4.152, -2.93, 9.333], [-4.633, 2.129, 9.333], [-7.176, 5.733, 9.333], [-9.025, 1.729, 9.333], [-2.783, 6.134, 9.333], [-6.482, -1.875, 9.333], [-8.332, -5.879, 9.333], [-2.09, -1.474, 9.333], [-7.514, -2.603, 7.174], [-10.057, 1.001, 7.174], [-3.815, 5.406, 7.174], [-5.664, 1.402, 7.174], [-1.272, 1.802, 7.174], [-3.121, -2.202, 7.174], [-8.207, 5.005, 7.174], [-5.424, -1.128, 7.0], [-7.967, 2.476, 7.0], [-9.817, -1.529, 7.0], [-3.574, 2.876, 7.0], [-7.274, -5.133, 7.0], [-1.031, -0.728, 7.0], [-6.118, 6.48, 7.0], [-3.361, 0.327, 7.0], [-5.904, 3.931, 7.0], [-7.754, -0.073, 7.0], [-1.512, 4.332, 7.0], [-5.211, -3.677, 7.0], [-10.297, 3.531, 7.0], [-4.055, 7.936, 7.0]]}, "structure_after_dft": {"cell_A": [[-3.237, 11.212, 0.0], [-8.092, -8.409, 0.0], [0.0, 0.0, 26.991]], "symbols": ["Mo", "S", "Se", "Mo", "S", "Se", "Mo", "S", "Se", "Mo", "S", "Se", "Mo", "S", "Se", "Mo", "S", "Se", "Mo", "S", "Se", "Mo", "S", "Se", "Mo", "S", "Se", "Mo", "S", "Se", "Mo", "S", "Se", "Mo", "S", "Se", "Mo", "S", "Se", "W", "W", "W", "W", "W", "W", "W", "Si", "Si", "Si", "Si", "Si", "Si", "Si", "Si", "Si", "Si", "Si", "Si", "Si", "Si", "W", "W", "W", "W", "W", "W", "W", "Si", "Si", "Si", "Si", "Si", "Si", "Si", "Si", "Si", "Si", "Si", "Si", "Si", "Si", "W", "W", "W", "W", "W", "W", "W", "Si", "Si", "Si", "Si", "Si", "Si", "Si", "Si", "Si", "Si", "Si", "Si", "Si", "Si", "W", "W", "W", "W", "W", "W", "W", "Si", "Si", "Si", "Si", "Si", "Si", "Si", "Si", "Si", "Si", "Si", "Si", "Si", "Si"], "positions_A": [[-10.863, -5.98, 18.202], [-10.81, -4.266, 16.408], [-10.839, -3.995, 19.654], [-12.502, -3.204, 17.927], [-12.644, -1.256, 16.4], [-12.413, -1.332, 19.629], [-14.116, -0.326, 18.162], [-14.089, 1.569, 16.737], [-14.088, 1.494, 19.943], [-9.185, -3.166, 17.917], [-9.14, -1.176, 16.395], [-9.317, -1.31, 19.623], [-10.888, -0.288, 17.909], [-10.953, 1.765, 16.496], [-10.854, 1.428, 19.789], [-12.489, 2.489, 18.248], [-12.51, 4.304, 16.738], [-12.47, 4.358, 19.94], [-7.596, -0.351, 18.143], [-7.61, 1.508, 16.679], [-7.65, 1.49, 19.887], [-9.255, 2.447, 18.16], [-9.258, 4.313, 16.678], [-9.23, 4.318, 19.857], [-10.86, 5.259, 18.179], [-10.645, 7.056, 16.515], [-10.922, 7.177, 19.78], [-4.381, -0.346, 18.257], [-4.394, 1.5, 16.733], [-4.392, 1.539, 19.941], [-6.023, 2.421, 18.206], [-6.146, 4.157, 16.524], [-5.938, 4.36, 19.772], [-7.622, 5.253, 18.145], [-7.621, 7.166, 16.665], [-7.601, 7.109, 19.881], [-9.21, 8.057, 18.189], [-9.192, 9.923, 16.683], [-9.269, 9.919, 19.909], [0.035, -0.082, 13.947], [-2.56, 3.635, 13.957], [-4.398, -0.395, 13.812], [-6.32, -4.402, 13.923], [-5.056, 7.215, 13.946], [-6.897, 3.259, 13.895], [-8.801, -0.826, 13.946], [-9.222, 4.275, 14.181], [-8.579, -3.331, 13.855], [-2.292, 1.064, 13.975], [-4.154, -2.91, 14.006], [-2.986, 8.65, 13.867], [-4.848, 4.707, 13.891], [-6.668, 0.71, 13.984], [-7.232, 5.782, 13.941], [-6.481, -1.868, 14.042], [-8.346, -5.944, 13.945], [-2.121, -1.462, 14.002], [-8.965, 1.722, 13.942], [-2.787, 6.135, 13.882], [-4.628, 2.106, 14.005], [-10.057, 1.001, 11.661], [-1.272, 1.802, 11.661], [-3.121, -2.202, 11.661], [-8.207, 5.005, 11.661], [-3.815, 5.406, 11.661], [-5.664, 1.402, 11.661], [-7.514, -2.603, 11.661], [-7.967, 2.476, 11.685], [-7.274, -5.133, 11.685], [-1.031, -0.728, 11.685], [-6.118, 6.48, 11.685], [-9.817, -1.529, 11.685], [-3.574, 2.876, 11.685], [-5.424, -1.128, 11.685], [-5.904, 3.931, 11.685], [-5.211, -3.677, 11.685], [-10.297, 3.531, 11.685], [-4.055, 7.936, 11.685], [-7.754, -0.073, 11.685], [-1.512, 4.332, 11.685], [-3.361, 0.327, 11.685], [-8.785, -0.801, 9.408], [0.0, 0.0, 9.408], [-5.086, 7.208, 9.408], [-6.936, 3.204, 9.408], [-2.543, 3.604, 9.408], [-4.393, -0.4, 9.408], [-6.242, -4.405, 9.408], [-6.696, 0.674, 9.368], [-9.239, 4.278, 9.368], [-2.996, 8.682, 9.368], [-4.846, 4.678, 9.368], [-8.545, -3.331, 9.368], [-2.303, 1.074, 9.368], [-4.152, -2.93, 9.368], [-4.633, 2.129, 9.368], [-7.176, 5.733, 9.368], [-9.025, 1.729, 9.368], [-2.783, 6.134, 9.368], [-6.482, -1.875, 9.368], [-8.332, -5.879, 9.368], [-2.09, -1.474, 9.368], [-7.514, -2.603, 7.211], [-10.057, 1.001, 7.211], [-3.815, 5.406, 7.211], [-5.664, 1.402, 7.211], [-1.272, 1.802, 7.211], [-3.121, -2.202, 7.211], [-8.207, 5.005, 7.211], [-5.424, -1.128, 7.058], [-7.967, 2.476, 7.058], [-9.817, -1.529, 7.058], [-3.574, 2.876, 7.058], [-7.274, -5.133, 7.058], [-1.031, -0.728, 7.058], [-6.118, 6.48, 7.058], [-3.361, 0.327, 7.058], [-5.904, 3.931, 7.058], [-7.754, -0.073, 7.058], [-1.512, 4.332, 7.058], [-5.211, -3.677, 7.058], [-10.297, 3.531, 7.058], [-4.055, 7.936, 7.058]]}}, {"contact_thickness": "5 planes", "contact_strains": [-0.02, -0.0271], "area_A2": 117.94, "weight": 0.5, "values": {"electron_barrier_eV": 0.441, "hole_barrier_eV": 1.506, "work_function_of_slab_underside_eV": 4.277, "vacuum_level_change_on_adding_sheet_eV": -0.174, "rigid_work_of_separation_J_per_m2": 1.048, "spacing_between_outer_planes_A": 2.608}, "largest_force_eV_per_A": 0.034, "structure_from_learned_potential": {"cell_A": [[-3.237, 11.212, 0.0], [-8.092, -8.409, 0.0], [0.0, 0.0, 29.288]], "symbols": ["Mo", "S", "Se", "Mo", "S", "Se", "Mo", "S", "Se", "Mo", "S", "Se", "Mo", "S", "Se", "Mo", "S", "Se", "Mo", "S", "Se", "Mo", "S", "Se", "Mo", "S", "Se", "Mo", "S", "Se", "Mo", "S", "Se", "Mo", "S", "Se", "Mo", "S", "Se", "W", "W", "W", "W", "W", "W", "W", "Si", "Si", "Si", "Si", "Si", "Si", "Si", "Si", "Si", "Si", "Si", "Si", "Si", "Si", "W", "W", "W", "W", "W", "W", "W", "Si", "Si", "Si", "Si", "Si", "Si", "Si", "Si", "Si", "Si", "Si", "Si", "Si", "Si", "W", "W", "W", "W", "W", "W", "W", "Si", "Si", "Si", "Si", "Si", "Si", "Si", "Si", "Si", "Si", "Si", "Si", "Si", "Si", "W", "W", "W", "W", "W", "W", "W", "Si", "Si", "Si", "Si", "Si", "Si", "Si", "Si", "Si", "Si", "Si", "Si", "Si", "Si", "W", "W", "W", "W", "W", "W", "W", "Si", "Si", "Si", "Si", "Si", "Si", "Si", "Si", "Si", "Si", "Si", "Si", "Si", "Si"], "positions_A": [[-13.618, -3.6, 20.328], [-13.552, -1.63, 18.75], [-13.718, -1.761, 22.039], [-15.292, -0.778, 20.327], [-15.304, 1.206, 18.948], [-15.268, 0.973, 22.186], [-16.892, 1.994, 20.585], [-16.877, 3.835, 19.075], [-16.888, 3.887, 22.253], [-12.019, -0.802, 20.514], [-12.009, 1.088, 19.065], [-12.048, 1.049, 22.241], [-13.668, 1.996, 20.55], [-13.651, 3.866, 19.058], [-13.647, 3.865, 22.253], [-15.261, 4.813, 20.556], [-15.128, 6.629, 18.954], [-15.343, 6.716, 22.184], [-10.405, 1.996, 20.576], [-10.514, 3.766, 18.946], [-10.337, 3.908, 22.182], [-12.022, 4.788, 20.549], [-12.061, 6.68, 19.064], [-12.011, 6.66, 22.244], [-13.65, 7.612, 20.579], [-13.593, 9.481, 19.075], [-13.693, 9.471, 22.285], [-7.176, 1.987, 20.523], [-7.132, 3.732, 18.756], [-7.16, 3.939, 22.045], [-8.805, 4.768, 20.33], [-8.937, 6.699, 18.751], [-8.742, 6.62, 22.04], [-10.424, 7.613, 20.518], [-10.443, 9.516, 19.08], [-10.391, 9.435, 22.288], [-12.031, 10.406, 20.645], [-12.044, 12.227, 19.08], [-12.012, 12.314, 22.286], [0.019, 0.02, 16.124], [-2.571, 3.602, 16.122], [-4.387, -0.429, 16.13], [-6.21, -4.411, 16.193], [-5.11, 7.185, 16.191], [-6.947, 3.234, 16.197], [-8.78, -0.801, 16.1], [-9.243, 4.288, 16.18], [-8.535, -3.328, 16.243], [-2.292, 1.077, 16.288], [-4.142, -2.931, 16.167], [-2.986, 8.688, 16.246], [-4.844, 4.672, 16.165], [-6.695, 0.682, 16.24], [-7.177, 5.732, 16.184], [-6.49, -1.877, 16.235], [-8.355, -5.862, 16.213], [-2.065, -1.481, 16.214], [-9.035, 1.721, 16.235], [-2.783, 6.129, 16.252], [-4.643, 2.106, 16.208], [-10.057, 1.001, 13.892], [-1.272, 1.802, 13.892], [-3.121, -2.202, 13.892], [-8.207, 5.005, 13.892], [-3.815, 5.406, 13.892], [-5.664, 1.402, 13.892], [-7.514, -2.603, 13.892], [-7.967, 2.476, 13.945], [-7.274, -5.133, 13.945], [-1.031, -0.728, 13.945], [-6.118, 6.48, 13.945], [-9.817, -1.529, 13.945], [-3.574, 2.876, 13.945], [-5.424, -1.128, 13.945], [-5.904, 3.931, 13.945], [-5.211, -3.677, 13.945], [-10.297, 3.531, 13.945], [-4.055, 7.936, 13.945], [-7.754, -0.073, 13.945], [-1.512, 4.332, 13.945], [-3.361, 0.327, 13.945], [-8.785, -0.801, 11.655], [0.0, 0.0, 11.655], [-5.086, 7.208, 11.655], [-6.936, 3.204, 11.655], [-2.543, 3.604, 11.655], [-4.393, -0.4, 11.655], [-6.242, -4.405, 11.655], [-6.696, 0.674, 11.638], [-9.239, 4.278, 11.638], [-2.996, 8.682, 11.638], [-4.846, 4.678, 11.638], [-8.545, -3.331, 11.638], [-2.303, 1.074, 11.638], [-4.152, -2.93, 11.638], [-4.633, 2.129, 11.638], [-7.176, 5.733, 11.638], [-9.025, 1.729, 11.638], [-2.783, 6.134, 11.638], [-6.482, -1.875, 11.638], [-8.332, -5.879, 11.638], [-2.09, -1.474, 11.638], [-7.514, -2.603, 9.413], [-10.057, 1.001, 9.413], [-3.815, 5.406, 9.413], [-5.664, 1.402, 9.413], [-1.272, 1.802, 9.413], [-3.121, -2.202, 9.413], [-8.207, 5.005, 9.413], [-5.424, -1.128, 9.344], [-7.967, 2.476, 9.344], [-9.817, -1.529, 9.344], [-3.574, 2.876, 9.344], [-7.274, -5.133, 9.344], [-1.031, -0.728, 9.344], [-6.118, 6.48, 9.344], [-3.361, 0.327, 9.344], [-5.904, 3.931, 9.344], [-7.754, -0.073, 9.344], [-1.512, 4.332, 9.344], [-5.211, -3.677, 9.344], [-10.297, 3.531, 9.344], [-4.055, 7.936, 9.344], [-6.242, -4.405, 7.188], [-8.785, -0.801, 7.188], [-2.543, 3.604, 7.188], [-4.393, -0.4, 7.188], [0.0, 0.0, 7.188], [-5.086, 7.208, 7.188], [-6.936, 3.204, 7.188], [-4.152, -2.93, 7.0], [-6.696, 0.674, 7.0], [-8.545, -3.331, 7.0], [-2.303, 1.074, 7.0], [-9.239, 4.278, 7.0], [-2.996, 8.682, 7.0], [-4.846, 4.678, 7.0], [-2.09, -1.474, 7.0], [-4.633, 2.129, 7.0], [-6.482, -1.875, 7.0], [-8.332, -5.879, 7.0], [-7.176, 5.733, 7.0], [-9.025, 1.729, 7.0], [-2.783, 6.134, 7.0]]}, "structure_after_dft": {"cell_A": [[-3.237, 11.212, 0.0], [-8.092, -8.409, 0.0], [0.0, 0.0, 29.288]], "symbols": ["Mo", "S", "Se", "Mo", "S", "Se", "Mo", "S", "Se", "Mo", "S", "Se", "Mo", "S", "Se", "Mo", "S", "Se", "Mo", "S", "Se", "Mo", "S", "Se", "Mo", "S", "Se", "Mo", "S", "Se", "Mo", "S", "Se", "Mo", "S", "Se", "Mo", "S", "Se", "W", "W", "W", "W", "W", "W", "W", "Si", "Si", "Si", "Si", "Si", "Si", "Si", "Si", "Si", "Si", "Si", "Si", "Si", "Si", "W", "W", "W", "W", "W", "W", "W", "Si", "Si", "Si", "Si", "Si", "Si", "Si", "Si", "Si", "Si", "Si", "Si", "Si", "Si", "W", "W", "W", "W", "W", "W", "W", "Si", "Si", "Si", "Si", "Si", "Si", "Si", "Si", "Si", "Si", "Si", "Si", "Si", "Si", "W", "W", "W", "W", "W", "W", "W", "Si", "Si", "Si", "Si", "Si", "Si", "Si", "Si", "Si", "Si", "Si", "Si", "Si", "Si", "W", "W", "W", "W", "W", "W", "W", "Si", "Si", "Si", "Si", "Si", "Si", "Si", "Si", "Si", "Si", "Si", "Si", "Si", "Si"], "positions_A": [[-13.572, -3.572, 20.18], [-13.526, -1.578, 18.666], [-13.711, -1.72, 21.889], [-15.281, -0.694, 20.176], [-15.348, 1.366, 18.755], [-15.249, 1.021, 22.054], [-16.882, 2.085, 20.511], [-16.908, 3.901, 19.001], [-16.862, 3.954, 22.203], [-11.983, -0.762, 20.42], [-12.001, 1.09, 18.952], [-12.045, 1.082, 22.16], [-13.649, 2.036, 20.426], [-13.649, 3.906, 18.95], [-13.625, 3.912, 22.118], [-15.253, 4.857, 20.44], [-15.016, 6.652, 18.768], [-15.314, 6.77, 22.043], [-10.42, 2.01, 20.476], [-10.557, 3.731, 18.777], [-10.332, 3.95, 22.038], [-12.012, 4.846, 20.412], [-12.006, 6.765, 18.937], [-11.989, 6.701, 22.153], [-13.597, 7.652, 20.46], [-13.581, 9.516, 18.954], [-13.657, 9.51, 22.186], [-7.168, 2.021, 20.468], [-7.113, 3.735, 18.677], [-7.141, 4.009, 21.913], [-8.812, 4.79, 20.187], [-8.948, 6.746, 18.673], [-8.713, 6.664, 21.893], [-10.414, 7.681, 20.434], [-10.393, 9.571, 19.004], [-10.385, 9.5, 22.214], [-12.01, 10.458, 20.53], [-12.029, 12.303, 19.003], [-12.021, 12.345, 22.212], [0.045, 0.064, 16.2], [-2.631, 3.608, 16.223], [-4.353, -0.488, 16.243], [-6.21, -4.399, 16.235], [-5.101, 7.182, 16.234], [-6.955, 3.235, 16.244], [-8.788, -0.798, 16.11], [-9.24, 4.31, 16.181], [-8.553, -3.312, 16.315], [-2.289, 1.071, 16.482], [-4.14, -2.965, 16.16], [-2.966, 8.72, 16.289], [-4.885, 4.677, 16.151], [-6.688, 0.658, 16.279], [-7.178, 5.736, 16.174], [-6.513, -1.862, 16.306], [-8.392, -5.822, 16.239], [-2.02, -1.479, 16.242], [-9.016, 1.702, 16.309], [-2.779, 6.144, 16.331], [-4.65, 2.06, 16.247], [-10.057, 1.001, 13.95], [-1.272, 1.802, 13.95], [-3.121, -2.202, 13.95], [-8.207, 5.005, 13.95], [-3.815, 5.406, 13.95], [-5.664, 1.402, 13.95], [-7.514, -2.603, 13.95], [-7.967, 2.476, 13.982], [-7.274, -5.133, 13.982], [-1.031, -0.728, 13.982], [-6.118, 6.48, 13.982], [-9.817, -1.529, 13.982], [-3.574, 2.876, 13.982], [-5.424, -1.128, 13.982], [-5.904, 3.931, 13.982], [-5.211, -3.677, 13.982], [-10.297, 3.531, 13.982], [-4.055, 7.936, 13.982], [-7.754, -0.073, 13.982], [-1.512, 4.332, 13.982], [-3.361, 0.327, 13.982], [-8.785, -0.801, 11.686], [0.0, 0.0, 11.686], [-5.086, 7.208, 11.686], [-6.936, 3.204, 11.686], [-2.543, 3.604, 11.686], [-4.393, -0.4, 11.686], [-6.242, -4.405, 11.686], [-6.696, 0.674, 11.682], [-9.239, 4.278, 11.682], [-2.996, 8.682, 11.682], [-4.846, 4.678, 11.682], [-8.545, -3.331, 11.682], [-2.303, 1.074, 11.682], [-4.152, -2.93, 11.682], [-4.633, 2.129, 11.682], [-7.176, 5.733, 11.682], [-9.025, 1.729, 11.682], [-2.783, 6.134, 11.682], [-6.482, -1.875, 11.682], [-8.332, -5.879, 11.682], [-2.09, -1.474, 11.682], [-7.514, -2.603, 9.424], [-10.057, 1.001, 9.424], [-3.815, 5.406, 9.424], [-5.664, 1.402, 9.424], [-1.272, 1.802, 9.424], [-3.121, -2.202, 9.424], [-8.207, 5.005, 9.424], [-5.424, -1.128, 9.384], [-7.967, 2.476, 9.384], [-9.817, -1.529, 9.384], [-3.574, 2.876, 9.384], [-7.274, -5.133, 9.384], [-1.031, -0.728, 9.384], [-6.118, 6.48, 9.384], [-3.361, 0.327, 9.384], [-5.904, 3.931, 9.384], [-7.754, -0.073, 9.384], [-1.512, 4.332, 9.384], [-5.211, -3.677, 9.384], [-10.297, 3.531, 9.384], [-4.055, 7.936, 9.384], [-6.242, -4.405, 7.231], [-8.785, -0.801, 7.231], [-2.543, 3.604, 7.231], [-4.393, -0.4, 7.231], [0.0, 0.0, 7.231], [-5.086, 7.208, 7.231], [-6.936, 3.204, 7.231], [-4.152, -2.93, 7.071], [-6.696, 0.674, 7.071], [-8.545, -3.331, 7.071], [-2.303, 1.074, 7.071], [-9.239, 4.278, 7.071], [-2.996, 8.682, 7.071], [-4.846, 4.678, 7.071], [-2.09, -1.474, 7.071], [-4.633, 2.129, 7.071], [-6.482, -1.875, 7.071], [-8.332, -5.879, 7.071], [-7.176, 5.733, 7.071], [-9.025, 1.729, 7.071], [-2.783, 6.134, 7.071]]}}], "notes_on_the_results": {"notes": ["the sheet is polar, so its ionisation energy and affinity are those of the side that faces the contact; on the free sheet's far side the vacuum level differs from that side's by −0.74 eV, in r²SCAN", "the sheet is chemically bound, by over 1 J/m², so mixed states may lie in its gap, and the barriers only say where the free sheet's edges would lie"]}, "run_times": ["starting structure from the learned potential PET-MAD, 2 runs (123 to 144 atoms): 64 to 85 s each on 16 vCPUs (Intel Xeon).", "r²SCAN+rVV10 relaxation in our DFT code, 2 runs (123 to 144 atoms): 406 to 516 s each on 60 vCPUs (AMD EPYC).", "r²SCAN+rVV10 single point in our DFT code, 2 runs (123 to 144 atoms): 134 to 173 s each on 60 vCPUs (AMD EPYC).", "r²SCAN+rVV10 single points on the whole and its two parts in our DFT code, 2 runs (123 to 144 atoms): 222 to 320 s each on 60 vCPUs (AMD EPYC)."]}